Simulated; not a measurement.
{"formula": "C10H20O2", "space_group": "P2_1", "property": "Bader charges", "method": {"name": "r²SCAN+rVV10, with Bader's analysis of the density", "program": "our DFT code", "known_error": "In our tests on over 100 crystals, our DFT code's and VASP's mean charges of an element differed by 0.01 e in the median, and by about 0.3 e at most, in perchlorates, where our DFT code's match a calculation with all the electrons."}, "notes": ["Sites are numbered by element in the order of the structure's list, and are given only where an element's atoms differ by 0.05 e or more.", "A Bader charge is not an oxidation state: in a salt it's usually smaller, and in an alloy it also counts how the atoms share the space.", "Our own script averages the atoms' charges, and gives any maximum of the density on a bond between two like atoms of a non-metal or metalloid to those atoms.", "The remaining notes are on the crystal's structure and ground state.", "In a crystal of molecules, the gap in r²SCAN+rVV10 was typically 35 to 45% narrower than by G₀W₀ in our tests."], "structure": {"cell": {"a": 9.061, "b": 6.037, "c": 9.828, "beta": 114.44}, "sites": [["C", "2a", 0.0145, 0, 0.1498], ["C", "2a", 0.1856, 0.0778, 0.2447], ["C", "2a", 0.1852, 0.8217, 0.5853], ["C", "2a", 0.1956, 0.3028, 0.3201], ["C", "2a", 0.2454, 0.1521, 0.7506], ["C", "2a", 0.2926, 0.1143, 0.1604], ["C", "2a", 0.3164, 0.9861, 0.6772], ["C", "2a", 0.3716, 0.3804, 0.3656], ["C", "2a", 0.4403, 0.2365, 0.274], ["C", "2a", 0.4673, 0.8741, 0.7943], ["H", "2a", 0.0147, 0.8377, 0.1009], ["H", "2a", 0.0484, 0.6161, 0.9414], ["H", "2a", 0.0578, 0.4859, 0.7852], ["H", "2a", 0.08, 0.9103, 0.5049], ["H", "2a", 0.1108, 0.4172, 0.2381], ["H", "2a", 0.1393, 0.2313, 0.6643], ["H", "2a", 0.1444, 0.7246, 0.6572], ["H", "2a", 0.161, 0.2949, 0.4142], ["H", "2a", 0.2049, 0.0652, 0.8271], ["H", "2a", 0.2264, 0.7068, 0.5225], ["H", "2a", 0.2287, 0.2213, 0.0634], ["H", "2a", 0.2458, 0.9543, 0.3326], ["H", "2a", 0.3247, 0.9611, 0.1197], ["H", "2a", 0.3555, 0.08, 0.6024], ["H", "2a", 0.3761, 0.5567, 0.3413], ["H", "2a", 0.384, 0.6026, 0.8546], ["H", "2a", 0.4333, 0.2714, 0.9263], ["H", "2a", 0.4445, 0.3597, 0.4854], ["H", "2a", 0.4502, 0.5041, 0.1378], ["H", "2a", 0.4771, 0.6121, 0.6525], ["O", "2a", 0.3564, 0.3232, 0.8268], ["O", "2a", 0.4252, 0.749, 0.897]], "relaxed_in": "r²SCAN+rVV10", "starting_structure": "a measured one from the Crystallography Open Database"}, "values": {"mean_charges_e": {"C": 0.11, "H": 0.06, "O": -1.21}, "charges_of_unlike_sites_e": {"C1": -0.01, "C2": 0.06, "C3": -0.03, "C4": 0.01, "C5": 0.52, "C6": 0.0, "C7": 0.05, "C8": 0.0, "C9": 0.03, "C10": 0.51, "H1": 0.0, "H2": 0.0, "H3": 0.01, "H4": 0.0, "H5": -0.01, "H6": 0.01, "H7": 0.01, "H8": 0.0, "H9": 0.02, "H10": 0.01, "H11": -0.01, "H12": -0.02, "H13": 0.02, "H14": 0.0, "H15": -0.01, "H16": 0.63, "H17": 0.63, "H18": -0.01, "H19": 0.01, "H20": 0.0}, "mean_basin_volumes_Å3": {"C": 8.0, "H": 6.5, "O": 15.6}}, "ground_state": {"method": "r²SCAN+rVV10", "program": "our DFT code", "energy_above_hull_meV_per_atom": 84, "magnetic_order": "none"}, "notes_on_the_results": {"notes": ["The remaining notes are on the crystal's structure and ground state.", "Its volume ends 6% smaller than in the measured structure from which it began. The calculation leaves out thermal and zero-point expansion."]}, "run_times": {"this_property": ["Our DFT code, r²SCAN+rVV10 single point with Bader charges (64 atoms, 80 k-points): 35 s on 16 vCPUs (AMD EPYC)."]}}